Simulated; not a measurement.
{"step": "C2H4* → CH2CH* + H*", "covered_by": "O*, 9 in the cell, or 8.0 a nm²", "face": "Mo(110)", "about": "Part of a network of reactions for the thermal atomic layer deposition of Mo on itself. The slab was cut from the crystal at rev-vdW-DF2's lattice (a = 3.149 Å), and is 6.7 Å thick, with its lowest 50% of atoms held. In rev-vdW-DF2's tests of this slab with Cl, CO and an adatom, a finer k-mesh than the energies' moved an energy of adsorption by up to 0.03 eV (1.5%), a wider cell (where the site was the same) by 0.02 eV (0.8%), and more held layers by 0.02 eV (0.9%), where the percentages are of those energies' mean size. ", "method": "Plane-wave PAW DFT in our DFT code. rev-vdW-DF2 made the structures and vibrations, from starts that learned potentials proposed, and r²SCAN+rVV10, optB88-vdW and RPBE are single points on those structures. optB88-vdW is close kin to rev-vdW-DF2, so their agreement shows little. RPBE has no dispersion, so it binds large fragments too weakly, to the slab and to each other. A star marks what is adsorbed. Energies are electronic, with no zero-point energy unless they say so. PET-MAD ran with D3 dispersion. The slab is Mo64, with its lowest 32 atoms held, in a cell of 1.12 nm² by 22.5 Å, with a dipole correction. Its k-mesh is 2×2 shifted for structures and 3×3 for energies, which are extrapolated from a Gaussian smearing of 0.2 eV. Each energy had a search for lower electronic states. rev-vdW-DF2's also tested for a magnet, and the other methods have spin only where it found one. In a bond or a structure the slab's atoms are marked (s) and the layer's (l), and z is from the slab's highest atom under the layer alone. Atoms count as bonded within 1.22 times the sum of their covalent radii plus 0.1 Å, and hollows of different stacking aren't told apart. Wavenumbers are with the slab held still, so by the reduced mass the stretch of a bond to one of its atoms is too low, by up to about half where that atom is much the lighter. The layer is held still too, so the stretch of a heavy atom's bond to one of its light atoms can be several times too low. The layer's copies are spectators, and whatever the equation names is added to them. Every structure has that same count, which stay whole on the slab but are arranged anew, and its energy is taken against the layer alone, as its own search arranged it, which needn't be the lowest way. What is added can squeeze the spectators into the rest of a small cell, which can cost more than on a wide face at this coverage. Only a metal atom that is added, bare or in a complex, may bond to spectators, and not if one of its ligands is their like. Any other bond to one counts as another species, and so as another step. Whether such a layer would form, or last at a process's temperature, isn't tested here. Each reactant and product is at its lowest found, in a cell of its own with the whole layer.", "the_layer_alone_in_rev-vdW-DF2": {"copies_by_their_bonds": {"O to 3 Mo": 9}}, "search": "The learned potential PET-MAD began 18 scans and 40 guesses with the bonds half made, tried tops in 64 further arrangements of the spectators, and refined the lowest. DFT tried 3 of its lowest paths, and a lower one may exist. Moves between sites, of the spectators too, are taken to be faster than the step.", "known_errors": ["Against 15 barriers of small molecules on Ru, Rh, Ir and NiAl, derived from measurements (three are those of functionals that match molecular beams, one of them RPBE), the mean absolute error was 0.41 eV (46% of the mean size) in rev-vdW-DF2, 0.50 (55%) in r²SCAN+rVV10, 0.35 (39%) in optB88-vdW and 0.16 (18%) in RPBE. On average rev-vdW-DF2 put the 7 from the gas 0.56 eV (77%) too low, the 5 splittings on the surface 0.29 eV (31%) too low and the 3 recombinations 0.28 eV (22%) too high. In rev-vdW-DF2, 29 differences between them of over 0.2 eV (0.87 on average) were 58% off, and 86% had the right sign. So rev-vdW-DF2 missed our pass mark (0.2 eV and 25%, with differences under 50% off and 85% right in sign). RPBE met it. Trends between faces are barely tested. No measured case had a halogen, a precursor or a large ligand, or was on Mo or a silicide.", "That check is of clean faces. Among spectators only two values were checked, water's binding among O on Ru and CO's barrier to burning among O on Rh (with 0.44 of a layer, against the measured 0.5), and the mean absolute error was 0.18 eV (20% of the mean size) in rev-vdW-DF2, 0.33 (37%) in r²SCAN+rVV10, 0.18 (21%) in optB88-vdW and 0.27 (30%) in RPBE. These are too few for a pass.", "A lower arrangement may exist. A fragment that is no step's reactant has seldom had such a start.", "Of 161 random states and tops on covered faces, a search twice as long from another seed found one lower by over 0.1 eV for 29 (18%), by 1.12 eV at most, and only a higher one for 25. It found one for 1 of the 2 that had none.", "In 14 random cases with no spin in the narrower cells, VASP's r²SCAN+rVV10 gave the saddles' heights over their two ends within 0.008 eV of this program's on average (1.0% of their mean size), and 0.04 eV at worst."], "outcome": "The top is a saddle that was converged on DFT's forces, with a negative curvature along its mode. DFT relaxations from its two sides gave the structures before and after it. Those could stop at 0.05 eV/Å, so either may be a shelf and no true minimum.", "top_above_the_reactants_eV": {"covered": {"rev-vdW-DF2": 0.74, "r²SCAN+rVV10": 0.78, "optB88-vdW": 0.83, "RPBE": 0.78, "range": "0.09 eV, 12% of their mean size (0.09 eV without RPBE)"}, "clean": {"rev-vdW-DF2": 0.44, "r²SCAN+rVV10": 0.47, "optB88-vdW": 0.47, "RPBE": 0.47}}, "top_above_the_free_molecule_eV": {"covered": {"rev-vdW-DF2": -0.55, "r²SCAN+rVV10": -0.71, "optB88-vdW": -0.34, "RPBE": 0.47, "range": "1.18 eV, 228% of their mean size (0.37 eV without RPBE)", "signs": "differ, but only by RPBE's"}, "clean": {"rev-vdW-DF2": -1.36, "r²SCAN+rVV10": -1.57, "optB88-vdW": -1.19, "RPBE": -0.47}}, "top_above_the_products_eV": {"covered": {"rev-vdW-DF2": 0.63, "r²SCAN+rVV10": 0.69, "optB88-vdW": 0.63, "RPBE": 0.59, "range": "0.10 eV, 16% of their mean size (0.06 eV without RPBE)"}, "clean": {"rev-vdW-DF2": 0.91, "r²SCAN+rVV10": 0.99, "optB88-vdW": 0.92, "RPBE": 0.89}}, "reaction_energy_eV": {"covered": {"rev-vdW-DF2": 0.11, "r²SCAN+rVV10": 0.09, "optB88-vdW": 0.19, "RPBE": 0.18, "range": "0.10 eV, 70% of their mean size (0.10 eV without RPBE)", "signs": "agree"}, "clean": {"rev-vdW-DF2": -0.47, "r²SCAN+rVV10": -0.52, "optB88-vdW": -0.44, "RPBE": -0.41}}, "rise_of_the_top_from_the_clean_face_eV": {"rev-vdW-DF2": 0.81, "r²SCAN+rVV10": 0.87, "optB88-vdW": 0.85, "RPBE": 0.94, "range": "0.13 eV, 15% of their mean size (0.06 eV without RPBE)", "signs": "agree"}, "rates": {"about": "By transition-state theory, at kT/h over the highest in free energy of the top and the two sides, with no tunnelling, diffusion or count of equivalent paths. Where two fragments meet, a constant is per site, and is to be multiplied by both coverages. The adsorbate's atoms vibrate harmonically on a rigid slab, with imaginary modes and those under 50 cm⁻¹ raised to that, which understates the entropy of what is loosely bound. They leave out the layer's own vibrations and the entropy of its arrangements.", "°C": [200, 300, 400], "forward": {"rev-vdW-DF2_zero_point_change_to_the_top_eV": -0.16, "rev-vdW-DF2_prefactor_over_the_top_at_300_°C_per_s": "7.3e+12", "log10_rate_constant_per_s": {"rev-vdW-DF2": [6.6, 7.8, 8.6], "r²SCAN+rVV10": [6.3, 7.5, 8.3], "optB88-vdW": [5.8, 7.1, 8.0], "RPBE": [6.3, 7.5, 8.3], "range": [0.8, 0.7, 0.6], "range_without_RPBE": [0.8, 0.7, 0.6]}}, "backward": {"rev-vdW-DF2_zero_point_change_to_the_top_eV": -0.02, "rev-vdW-DF2_prefactor_over_the_top_at_300_°C_per_s": "1.2e+13", "log10_rate_constant_per_s": {"rev-vdW-DF2": [6.5, 7.7, 8.6], "r²SCAN+rVV10": [5.9, 7.2, 8.1], "optB88-vdW": [6.5, 7.7, 8.5], "RPBE": [6.9, 8.0, 8.8], "range": [1.0, 0.8, 0.7], "range_without_RPBE": [0.6, 0.5, 0.5]}}, "from_the_gas": {"about": "Of an ideal gas that is trapped at every collision, and then either leaves or takes this step, on 15 sites a nm². It assumes a free way to where the path begins, which may be a ready hole in the layer, so the real chance may be orders of magnitude lower.", "collisions_per_site_and_s_at_10_Pa": [15000.0, 14000.0, 13000.0], "log10_chance_per_collision_if_the_way_in_is_free": {"rev-vdW-DF2": [0.0, 0.0, 0.0], "r²SCAN+rVV10": [0.0, 0.0, 0.0], "optB88-vdW": [-0.1, -0.3, -0.6], "RPBE": [-7.7, -7.0, -6.5], "range": [7.7, 7.0, 6.5], "range_without_RPBE": [0.1, 0.3, 0.6]}}}, "in_rev-vdW-DF2": {"apart": {"C2H4*": "C to 2 Mo; C to 3 Mo", "CH2CH*": "C to 3 Mo; C to 2 Mo", "H*": "H to 3 Mo"}, "along_the_path": {"before": {"eV_against_the_top_on_the_structures_mesh": -0.61, "parting_C1–H2_Å": 1.14, "bonded": "C to 3 Mo; H to 1 Mo; C to 2 Mo"}, "top": {"eV_against_the_top_on_the_structures_mesh": 0.0, "parting_C1–H2_Å": 1.66, "bonded": "C to 3 Mo; H to 1 Mo; C to 2 Mo"}, "after": {"eV_against_the_top_on_the_structures_mesh": -0.41, "parting_C1–H2_Å": 2.42, "bonded": "C to 3 Mo; H to 2 Mo; C to 2 Mo"}}, "at_the_top": {"bonds_to_the_slab_Å": {"C1–Mo(s)": [2.18, 2.32, 2.4], "H2–Mo(s)": [1.78], "C4–Mo(s)": [2.23, 2.42]}, "own_bonds_Å": {"C1–H3": 1.11, "C1–C4": 1.48, "C4–H5": 1.11, "C4–H6": 1.1}, "bader_charge_e": -0.84, "bader_charges_e": {"C1": -0.54, "H2": -0.15, "H3": 0.07, "C4": -0.35, "H5": 0.06, "H6": 0.07}, "work_function_eV": {"the_layer_alone": 5.43, "with_it": 5.17}, "wavenumbers_cm-1": "939i 212 283 306 393 435 481 544 793 919 977 1060 1125 1375 1672 2826 2899 2967", "to_the_nearest_spectators_Å": ["H5–O(l) 2.19", "C1–O(l) 2.97", "C4–O(l) 3.04"], "structure_Å": "C1 0.00 0.00 1.41; H2 -1.02 -1.31 1.49; H3 -0.61 0.55 2.15; C4 1.43 -0.14 1.77; H5 1.75 -1.17 2.05; H6 1.83 0.54 2.53; Mo(s) -0.42 -1.43 -0.18; Mo(s) -1.27 1.14 -0.16; Mo(s) 1.52 1.02 -0.14; Mo(s) 2.40 -1.40 -0.06; O(l) 1.97 -3.09 1.03; O(l) -0.89 2.80 0.98; O(l) 1.89 2.77 1.03"}}, "doubts": ["The barrier to getting through the layer from the gas has no estimate here, and may be what limits this step.", "Some of these results are doubtful; see the notes after them."], "notes_on_the_results": {"doubts": ["In rev-vdW-DF2 2 of 4 starts of CH2CH* on the clean face didn't stay as they were. The lowest of those became C2H2* + H*, 1.24 eV below the given state, which may be short-lived."]}, "run_times": ["a search for a fragment's layers with the learned potential PET-MAD (89 atoms): 1,288 s on 16 vCPUs (AMD EPYC).", "anneals by molecular dynamics, and relaxations with a learned potential, and not DFT (73 atoms): 126 s on one shared H100.", "relaxations with a learned potential, and not DFT (73 atoms): 1 s on one shared H100.", "rev-vdW-DF2 relaxation of a slab in our DFT code, 5 runs (73 atoms): 36 to 136 s each on 16 vCPUs (AMD EPYC, Intel Xeon).", "rev-vdW-DF2 single point on a slab in our DFT code, with a search for lower electronic states, 3 runs (73 to 79 atoms): 18 to 326 s each on 16 vCPUs (AMD EPYC).", "a search for a fragment's poses with the learned potential PET-MAD (70 atoms): 62 s on 16 vCPUs (AMD EPYC).", "a search for a step's saddles with the learned potential PET-MAD, 2 runs (70 to 79 atoms): 284 to 591 s each on 16 vCPUs (AMD EPYC, Intel Xeon).", "a search for a fragment's poses among spectators with the learned potential PET-MAD (79 atoms): 252 s on 16 vCPUs (Intel Xeon).", "rev-vdW-DF2 search for a saddle and its ends in our DFT code, with the learned potential PET-MAD choosing the steps (79 atoms): 958 s on 16 vCPUs (Intel Xeon).", "r²SCAN+rVV10 single point on a slab in our DFT code, with a search for lower electronic states, 2 runs (73 to 79 atoms): 95 to 199 s each on 16 vCPUs (AMD EPYC).", "optB88-vdW single point on a slab in our DFT code, with a search for lower electronic states, 2 runs (73 to 79 atoms): 36 to 51 s each on 16 vCPUs (AMD EPYC).", "RPBE single point on a slab in our DFT code, with a search for lower electronic states, 2 runs (73 to 79 atoms): 32 to 37 s each on 16 vCPUs (AMD EPYC).", "rev-vdW-DF2 force constants of an adsorbate by finite differences in our DFT code (79 atoms): 489 s on 16 vCPUs (AMD EPYC)."]}